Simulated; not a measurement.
{"formula": "TiVO3", "space_group": "R-3", "property": "lattice thermal conductivity", "of": {"temperature_K": 300}, "method": {"name": "the phonons' Boltzmann equation with three-phonon, four-phonon and isotope scattering but none by spins, and wave-like tunnelling between branches, on forces from r²SCAN+U", "program": "The DFT code, phono3py 4.13 and FourPhonon 1.3, with our own scripts for the force constants", "known_error": "In our test of r²SCAN near 300 K on 44 crystals that are bonded in three dimensions, it lay typically 13% above single crystals' measured values and 50% above polycrystals', and one in ten was off by a factor of 2. None of those was a metal or a magnet, or held hydrogen."}, "notes": ["The crystal is taken as perfectly ordered, and any mixing of its elements on one kind of site, as in a solid solution, would usually lower the conductivity, and greatly if their masses differ widely.", "The conductivity is a mean over directions, for the perfect lattice as it is at 0 K, whether or not that survives to this temperature.", "The force constants were fitted to the forces in 70 randomly displaced supercells, with Born charges found by perturbation theory with PBEsol+U, on the crystal as relaxed in that, with a U of 2.4 eV on V.", "The forces are those of the antiferromagnetic state that was calculated, at 0 K. Heat that the spins carry is left out, and so is their scattering of phonons. That scattering would lower the lattice's part, above all where the spins are disordered. In our test at 300 K, MnF₂, MnO and MnTe, and NiO and Fe₂O₃ with a U, came out at 0.7 to 1.4 times their measured conductivities, but Cr₂O₃ at 3.4 times.", "The strongest bonds set the cubic forces' share, which says little of a loosely held atom.", "The carriers' medians are weighted by the heat that each mode carries, and that of the free path needn't be the product of the other two. These medians follow whichever modes still carry the heat, so more scattering can raise them.", "Branches are counted from the lowest at each wavevector.", "The phonons' mesh has 1,089 wavevectors, and a listed mode's share of the heat is that of all its equivalent wavevectors together. The modes nearest Γ also stand for the longer waves that the mesh misses, so their shares, and those of the lowest frequencies, depend on the mesh.", "Tunnelling between branches is in the conductivity, and is left out of the shares of the heat and of the medians.", "The grains' walls are taken to scatter every phonon. The values by axis within one grain have the bulk crystal's tunnelling.", "The heat capacity and the diffusivity too are the vibrations' alone.", "Wavevectors q are in the reciprocal axes of the conventional cell.", "The remaining notes are on the crystal's structure and ground state.", "In our tests on oxides, the gap in r²SCAN with a U missed measured ones by 0.5 eV on average, and was about as often too wide as too narrow.", "r²SCAN+U can choose the wrong magnetic order, or give one to a crystal that really has none."], "values": {"conductivity_W_per_m_K": 16, "conductivity_by_axis_W_per_m_K": {"a": 15, "b": 15, "c": 17}, "isotopically_pure_conductivity_W_per_m_K": 16, "conductivity_in_100_nm_grains_W_per_m_K": 9.1, "conductivity_by_axis_within_one_100_nm_grain_W_per_m_K": {"a": 8.6, "b": 8.6, "c": 10}, "frequency_below_which_heat_is_carried_in_100_nm_grains_cm-1": {"50%": 125, "90%": 274}, "percent_of_heat_by_the_lowest_three_branches_in_100_nm_grains": 71, "lattice_thermal_diffusivity_mm2_per_s": 5.3, "isochoric_heat_capacity_MJ_per_m3_K": 2.98, "heat_carriers": {"median_free_path_nm": 60, "median_speed_km_per_s": 4.1, "median_lifetime_ps": 12, "percent_of_heat_capacity_that_carries_half_the_heat": 0.85}, "frequency_below_which_heat_is_carried_cm-1": {"50%": 85, "90%": 237}, "percent_of_heat_by_frequency_cm-1": {"0 to 50": 21, "50 to 100": 36, "100 to 150": 20, "150 to 200": 8, "200 to 250": 7, "250 to 300": 4, "over 300": 4}, "percent_of_heat_by_branch": {"1": 30, "2": 27, "3": 26, "4": 2, "5": 1, "6": 2, "7 to 30": 12}, "modes_that_carry_the_most_heat": [{"branch": 3, "at": "q = (1/11, 0, 0)", "equivalent_wavevectors": 6, "frequency_cm-1": 57, "speed_km_per_s": 8.2, "lifetime_ps": 49, "percent_of_heat": 7.5}, {"branch": 1, "at": "q = (1/11, 0, 0)", "equivalent_wavevectors": 6, "frequency_cm-1": 27, "speed_km_per_s": 3.9, "lifetime_ps": 120, "percent_of_heat": 4.1}, {"branch": 1, "at": "q = (1/11, 0, 1/3)", "equivalent_wavevectors": 6, "frequency_cm-1": 43, "speed_km_per_s": 4.1, "lifetime_ps": 100, "percent_of_heat": 3.9}, {"branch": 2, "at": "q = (0, 1/11, 1/3)", "equivalent_wavevectors": 6, "frequency_cm-1": 46, "speed_km_per_s": 4.6, "lifetime_ps": 66, "percent_of_heat": 3.2}, {"branch": 3, "at": "q = (0, 0, 1/3)", "equivalent_wavevectors": 2, "frequency_cm-1": 60, "speed_km_per_s": 7.5, "lifetime_ps": 54, "percent_of_heat": 3.1}, {"branch": 2, "at": "q = (1/11, 0, 0)", "equivalent_wavevectors": 6, "frequency_cm-1": 34, "speed_km_per_s": 4.8, "lifetime_ps": 48, "percent_of_heat": 2.6}, {"branch": 1, "at": "q = (0, 1/11, 1/3)", "equivalent_wavevectors": 6, "frequency_cm-1": 43, "speed_km_per_s": 4.1, "lifetime_ps": 63, "percent_of_heat": 2.4}, {"branch": 3, "at": "q = (1/11, 0, 1/3)", "equivalent_wavevectors": 6, "frequency_cm-1": 84, "speed_km_per_s": 7.8, "lifetime_ps": 14, "percent_of_heat": 1.9}], "heat_capacity_weighted_anharmonic_linewidth_percent_of_frequency": 1.3, "cubic_forces_at_classical_thermal_displacements_percent_of_harmonic": 16, "four_phonon_percent_of_heat_carrying_phonons_scattering": 3, "tunnelling_percent_of_conductivity": 2}, "structure": {"cell": {"a": 5.081, "c": 14.081}, "sites": [["Ti", "6c", 0, 0, 0.1466], ["V", "6c", 0, 0, 0.3465], ["O", "18f", 0.0177, 0.3162, 0.7542]], "relaxed_in": "r²SCAN+U (U = 1.4 eV on Ti and 1 eV on V)", "starting_structure": "a calculated one from the Materials Project"}, "ground_state": {"method": "r²SCAN+U", "program": "dft", "energy_above_hull_meV_per_atom": 0, "magnetic_order": "antiferromagnetic"}, "notes_on_the_results": {"notes": ["The conductivity would be 3% higher without four-phonon scattering, and unchanged in the relaxation-time approximation.", "Our own correction for the longest sound waves, which phono3py's mesh samples poorly, gives 14% of the conductivity.", "Tunnelling isn't calculated again for the mean values without four-phonon scattering, with one isotope of each element and in grains, but is held at 0.34 W/(m K).", "By the fitted force constants, the lowest optical mode at Γ is 209 cm⁻¹, moving the atoms mostly along c, with 90% of its kinetic energy on Ti; and the lowest mode of the waves that double the cell, at q = (1/2, 0, 1/2), is 127 cm⁻¹, moving the atoms mostly perpendicular to c, with 69% of its kinetic energy on Ti, 19% on O and 12% on V.", "A separate calculation of its harmonic spectrum, by frozen waves, found no imaginary mode at its own wavevectors."]}, "run_times": {"this_property": ["Drawing of randomly displaced supercells: 3 s on 4 vCPUs (AMD EPYC).", "r²SCAN+U single point, 74 runs (spin-polarised): from 21 s (60 atoms, 2×2×2 k-mesh) to 2.3 min (100 atoms, 18 k-points) on 16 vCPUs (AMD EPYC), summing to 64 min.", "PBEsol+U single point (20 atoms, 49 k-points, spin-polarised): 12 s on 4 vCPUs (AMD EPYC).", "PBEsol+U single point, 2 runs (20 atoms, spin-polarised): 7 s (242 k-points) and 10 s (256 k-points) on 16 vCPUs (AMD EPYC).", "PBEsol+U relaxation (20 atoms, 100 k-points, spin-polarised, 7 steps): 15 s on 16 vCPUs (AMD EPYC).", "PBEsol+U single point with band energies, 2 runs (20 atoms, 242 k-points, spin-polarised): 13 s (bands at 41 k-points) and 17 s (bands at 119 k-points) on 16 vCPUs (AMD EPYC).", "PBEsol+U DFPT permittivity and Born charges with their ground state (20 atoms, 108 k-points, 256-point k-mesh for the field's response in a reduced basis, spin-polarised): 5.3 min on 16 vCPUs (AMD EPYC).", "phono3py and FourPhonon, phonon Boltzmann transport with three-phonon scattering and randomly sampled four-phonon processes, after a fit of force constants to given forces (10 atoms, 1,089 three-phonon q-points): 4.0 min on 16 vCPUs (Intel Xeon).", "Together these used 20 vCPU-hours."]}}